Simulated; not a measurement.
{"formula": "ZrO2", "space_group": "Fm-3m", "property": "the optical frequencies, with the atoms that move in each", "method": {"name": "lattice dynamics at Γ, starting from the crystal as relaxed in r²SCAN+D4", "program": "our DFT code", "run_in": "r²SCAN+D4", "as_run": ["Our DFT code calculated the vibrations at Γ from displacements in r²SCAN+D4, for the relaxed crystal."], "in_general": "The harmonic frequencies at the zone centre of the primitive cell are calculated in the ground state's own method and magnetic order, for a metal or an insulator. They leave out the longitudinal shift, anharmonicity and the rest of the zone, so they can't show that a crystal is stable. Against 15 or more crystals' measurements, r²SCAN's and HSE06's highest frequency was typically 2 or 3% off, more if soft. Our DFT code gives the force constants, or VASP the forces on displaced atoms, from which our own scripts take them. The scripts impose the crystal's symmetry and the acoustic sum rule, and find the modes.", "caveats": ["Pure ZrO₂ is cubic only when very hot. Cubic crystals measured at room temperature usually hold Y or Ca, with O vacancies. This is the pure oxide."]}, "notes": ["Our DFT code calculated the vibrations at Γ from displacements in r²SCAN+D4, for the relaxed crystal."], "structure": {"cell": {"a": 5.08}, "sites": [["Zr", "4a", 0, 0, 0], ["O", "8c", 0.25, 0.25, 0.25]], "relaxed_in": "r²SCAN+D4", "starting_structure": "a measured one from the Crystallography Open Database"}, "values": {"lowest_optical_vibration_at_Γ_in_cm⁻¹": 248, "highest_vibration_at_Γ_without_the_longitudinal_shift_in_cm⁻¹": 579}, "notes_on_the_results": {"notes": ["Optical vibrations at Γ in cm⁻¹, each with the element that has the largest share of its kinetic energy: 248 (×3, 74% O), 579 (×3, 100% O). In a polar crystal these are the transverse frequencies.", "Each element's frequency in cm⁻¹, if one of its atoms moved in every primitive cell, all in step, with the other atoms held, as a root mean square over sites and directions: Zr 126 and O 436. That leaves out the forces between an atom and its own copies, the nearest 3.6 Å away, so an atom that moved alone could be far faster. The root mean square of all the frequencies at Γ, with the three acoustic ones as zero, is 363 cm⁻¹."]}, "run_times": {"this_calculation": ["Our DFT code, r²SCAN+D4 finite-difference Γ-point phonons with their ground state (3 atoms, 7×7×7 k-mesh): 5 s on 4 vCPUs (Intel Xeon)."]}}